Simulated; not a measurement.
{"formula": "MgHf2Zn6", "space_group": "P6/mmm", "property": "relaxed structure and formation energy", "method": {"name": "r²SCAN", "program": "dft", "known_error": "On alloys and other crystals with few anions or none in our tests, it missed measured formation enthalpies by 0.05 eV per atom and volumes by 1.5% on average. Its competing phases and elements may have used any of our builds. Put on one zero, their energies agreed within 0.13 meV per atom in nine of ten, but about one magnetic run in fifty ended in another state."}, "notes": ["A learned potential took the relaxation's first steps, and DFT finished it. No distortion of lower symmetry was looked for, except any that an order of spins or orbitals brings, so the crystal may be unstable against one.", "The values with spin–orbit coupling rest on a further run, with no atom moved and the spins started along c. All the others leave it out.", "The hull is built from a list of measured and predicted phases of these elements, in the same method. Most of those were relaxed by a learned potential and then loosely by DFT, which in a few left the potential's cell as it was.", "In our tests the cohesive energies of 22 transition metals missed by 0.4 eV per atom on average, and a compound carries its elements' errors in proportion.", "The states at the Fermi level are averaged over about 0.1 eV.", "The formation energy is relative to hcp Mg, hcp Hf and hcp Zn.", "Our list of phases has no other structure of this formula, so none was compared."], "caution": "Some of these results are doubtful; see the notes after them.", "values": {"formation_energy_eV_per_atom": -0.218, "energy_above_hull_meV_per_atom": 37, "cohesive_energy_eV_per_atom": 2.8, "band_gap_eV": 0.0, "states_at_fermi_level_per_eV_per_atom": 0.34, "unenhanced_sommerfeld_coefficient_mJ_per_K2_per_mol_of_atoms": 0.81, "density_g_per_cm3": 8.64, "volume_Å3_per_atom": 16.51, "magnetic_order": "antiferromagnetic", "kind_of_order_is_decided_in_this_method": false, "net_moment_μB_per_formula_unit": 0.0, "formation_energy_with_spin_orbit_eV_per_atom": -0.217, "band_gap_with_spin_orbit_eV": 0.0, "states_at_fermi_level_with_spin_orbit_per_eV_per_atom": 0.34, "dimensions_of_bonding": 3, "is_polar": false, "nearest_neighbours_Å": {"Zn–Zn": 2.47, "Hf–Zn": 2.92, "Mg–Zn": 2.93}, "neighbours": {"Mg": "12 Zn at 2.93 Å and 2 Mg at 3.08 Å", "Hf": "12 Zn at 2.92 Å and 2 Hf at 3.08 Å", "Zn": "5 Zn (1 at 2.47, 2 at 2.50 and 2 at 3.08 Å), 4 Hf at 2.92 Å and 2 Mg at 2.93 Å"}, "lowest_mixture_of_other_formulas": [{"formula": "MgHfZn4", "space_group": "P6/mmm", "share_of_atoms": 0.667, "formation_energy_eV_per_atom": -0.239, "structure_is_by_analogy": true}, {"formula": "HfZn2", "space_group": "Fd-3m", "share_of_atoms": 0.333, "formation_energy_eV_per_atom": -0.288, "structure_is_from": "the Materials Project"}], "energy_above_that_mixture_meV_per_atom": 37}, "structure": {"cell": {"a": 7.464, "c": 3.08}, "sites": [["Mg", "1a", 0, 0, 0], ["Hf", "2c", "1/3", "2/3", 0], ["Zn", "6k", 0.3346, 0, 0.5]], "relaxed_in": "r²SCAN", "before_relaxation": {"source": "a calculated one from the Alexandria database", "space_group": "P6/mmm", "cell": {"a": 7.598, "c": 3.053}, "sites": [["Mg", "1a", 0, 0, 0], ["Hf", "2c", "1/3", "2/3", 0], ["Zn", "6k", 0.3345, 0, 0.5]]}}, "notes_on_the_results": {"notes": ["The magnetic order is undecided, since the lowest states are too close to rank with confidence. Only some starts reach its moments, and DFT often gives such a metal moments that the real one lacks, so this one's may not be real."]}, "run_times": {"relaxation_and_ground_state": ["The learned potential PET-MAD, first guess at the structure, which DFT may not use (9 atoms): 13 s on 4 vCPUs (Intel Xeon).", "r²SCAN single point, 11 runs: from 8 s (9 atoms, 300 k-points, light settings) to 50 s (9 atoms, 784 k-points, spin-polarised) on 4 vCPUs, summing to 4.0 min.", "r²SCAN single point, 4 runs (18 atoms, 216 k-points, spin-polarised, light settings): 11 to 19 s each on 16 vCPUs, summing to 63 s.", "r²SCAN relaxation (9 atoms, 300 k-points, 6 steps): 17 s on 4 vCPUs (AMD EPYC).", "r²SCAN single point with band energies (9 atoms, 784 k-points, bands at 152 k-points, spin-polarised): 30 s on 16 vCPUs (AMD EPYC).", "r²SCAN single point with density of states, 2 runs (9 atoms, 160 k-points, 1,280-point k-mesh for the density of states, spin-polarised): 19 to 26 s each on 16 vCPUs (AMD EPYC).", "r²SCAN+SOC single point with density of states (9 atoms, 160 k-points, 1,280-point k-mesh for the density of states): 70 s on 16 vCPUs (Intel Xeon).", "Together these used 74 vCPU-minutes."]}}